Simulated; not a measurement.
{"formula": "HfZr3Bi4", "space_group": "Pmmn", "property": "electric field gradients and quadrupole couplings", "method": {"name": "r²SCAN+rVV10", "program": "dft", "known_error": "In our tests on 74 crystals, 83 quadrupole couplings of various elements lay typically 10% from the measured ones, and within 25% four times in five, though small ones can be far off."}, "notes": ["The gradients are for atoms at rest. Vzz is the tensor's principal value of largest size. A coupling is the size of eQVzz/h, for the isotope's tabulated quadrupole moment Q (Stone, IAEA, INDC(NDS)-0833, 2021, and for Bi arXiv:2503.19488). A site's number counts its element's sites in the structure's order. The gradients are calculated with harder PAW data than usual, which can change the gradients at elements other than Bi by about a tenth.", "Spin–orbit coupling is left out, which can move the gradients at and beside Hf and Bi. In our tests it moved some heavy elements' by next to nothing, and Bi's in Bi₂Se₃ by over half."], "caution": "Some of these results are doubtful; see the notes after them.", "structure": {"origin_choice": 2, "cell": {"a": 5.606, "b": 11.211, "c": 6.434}, "sites": [["Hf", "2a", 0.25, 0.25, 0.1479], ["Zr", "2b", 0.25, 0.75, 0.1534], ["Zr", "4e", 0.25, 0.5002, 0.8478], ["Bi", "2a", 0.25, 0.25, 0.6796], ["Bi", "2b", 0.25, 0.75, 0.6811], ["Bi", "4e", 0.25, 0.0013, 0.3196]], "relaxed_in": "r²SCAN+rVV10", "starting_structure": "a calculated one from the Alexandria database"}, "values": {"sites": {"Hf": {"Vzz_1e21_V_per_m2": 10.9, "asymmetry": 0.07, "isotope": "177Hf", "quadrupole_coupling_size_MHz": 888, "highest_NQR_line_MHz": 190}, "Zr1": {"Vzz_1e21_V_per_m2": 5.19, "asymmetry": 0.11, "isotope": "91Zr", "quadrupole_coupling_size_MHz": 22.1, "highest_NQR_line_MHz": 6.61}, "Zr2": {"Vzz_1e21_V_per_m2": 5.19, "asymmetry": 0.02, "isotope": "91Zr", "quadrupole_coupling_size_MHz": 22.1, "highest_NQR_line_MHz": 6.62}, "Bi1": {"Vzz_1e21_V_per_m2": 7.43, "asymmetry": 0.28, "Vzz_axis": "along c (towards a neighbouring Hf)", "isotope": "209Bi", "quadrupole_coupling_size_MHz": 75.8, "highest_NQR_line_MHz": 12.6}, "Bi2": {"Vzz_1e21_V_per_m2": -4.28, "asymmetry": 0.76, "Vzz_axis": "along b", "isotope": "209Bi", "quadrupole_coupling_size_MHz": 43.6, "highest_NQR_line_MHz": 6.92}, "Bi3": {"Vzz_1e21_V_per_m2": 3.35, "asymmetry": 0.32, "Vzz_axis": "at 53° to its shortest bond (to Hf)", "isotope": "209Bi", "quadrupole_coupling_size_MHz": 34.2, "highest_NQR_line_MHz": 5.65}}}, "ground_state": {"method": "r²SCAN+rVV10", "program": "dft", "energy_above_hull_meV_per_atom": 60, "magnetic_order": "none"}, "notes_on_the_results": {"notes": ["At Bi1, a coarser mesh of k-points changes the gradient by 6%.", "At Bi2, a coarser mesh of k-points changes the gradient by 11%.", "At Bi3, a coarser mesh of k-points changes the gradient by 15%.", "By Löwdin's projections, Bi1's p orbital along the axis of Vzz holds 1.21 electrons, and the two across it 1.18 each on average; Bi2's p orbital along the axis of Vzz holds 1.18 electrons, and the two across it 1.20 each on average; Bi3's p orbital along the axis of Vzz holds 1.22 electrons, and the two across it 1.18 each on average. These counts move charge from anions to cations, so they compare only between sites with like neighbours, and to about 0.03 electron. In our tests an imbalance of under 0.2 electron followed the gradient poorly.", "At Hf, Zr1 and Zr2, a coarser mesh of k-points may change the gradient by up to a quarter, or by 0.04 × 10²¹ V/m² where it is small."]}, "run_times": {"this_property": ["r²SCAN+rVV10 single point with electric field gradients, 2 runs (16 atoms, 800 eV cutoff): 2.0 min (252 k-points) and 3.0 min (448 k-points) on 16 vCPUs (Intel Xeon).", "r²SCAN+rVV10 single point (16 atoms, 252 k-points): 51 s on 16 vCPUs (Intel Xeon).", "Together these used 95 vCPU-minutes."]}}